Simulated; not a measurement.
{"material": "amorphous Ti₀.₈Hf₀.₂O₂ on monolayer MoS₂", "family": "amorphous insulators on monolayer channels", "design": {"channel": "MoS2", "host": "Ti", "guest": "Hf", "share": 0.2, "nitrogen": 0}, "what": "one cell of amorphous Ti₀.₈Hf₀.₂O₂", "formula": "Hf7Ti28O70", "method": "Quenched from the melt with the learned potential PET-MAD, which also gave the vibrations, and relaxed with its cell in r²SCAN (our DFT code). The gap with vibrations is from one snapshot, so its difference from the gap at rest is noisy. A gap is at Γ. It passes over one filled level for every 20 anions, and up to as many empty ones that are spread over fewer than ten atoms. The number of empty levels that are passed over is 0 in r²SCAN, 0 in HSE06, and in dielectric-dependent PBE0 0 at rest and 1 in the snapshot. So those four gaps may not all end on the same level. With no empty level passed over in each, and the same filled ones, the gaps would be 3.30, 4.51, 4.94 and 4.44 eV. Our DFT code is version 0.2.0, and VASP is version 6.6.1, in our patched build r10. PET-MAD gives forces in two ways, as the gradient of its energy and by a quicker direct prediction, which needn't agree with it. This cell was quenched with the gradient, and the glasses in the method's own check against measurements with the direct forces. The optical permittivity is from r²SCAN in VASP.", "check_against_measurements": {"summary": "This method failed its check, against 20 barriers for holes by photoemission on MoS₂ and WS₂ of one or more layers. A change of insulator was 1.31 eV off (root mean square), where 0.5 was allowed and predicting no change gives 1.28. The values were 1.0 eV off, and the worst, one each of TiO₂ and ZnO, 2.5 eV. Three changes of channel on silica were 0.95 eV off, against 0.57. Six conduction edges by internal photoemission were from 0.4 eV too low to 1.4 eV too high. These figures are from before hydrogen was tethered to the anions in the melt. The channel's gap, which the barrier for electrons subtracts, is unchecked, as are the density, the permittivity and the bonds.", "properties": {}}, "caveats": ["By our own rule, a cell is partly crystallised if its cations' strongest Bragg peak is over half a perfect crystal's. Glassy ones have 0.15 to 0.4 of it, and some lie between.", "The hybrid's gaps of these glasses can miss those of real films by about 2 eV either way. Silica's is 9.9 eV against a measured 8.9 (Afanas'ev and Stesmans, 2000)."], "quench_ps": 13.8, "partly_crystallised": false, "density_g_cm3": 4.513, "optical_permittivity_zz": 4.643, "gap_ev": {"r2scan": 3.3, "hse06": 4.515, "dielectric_dependent_pbe0": 4.945, "dielectric_dependent_pbe0_with_vibrations": 4.583}, "cations": {"Hf": {"anions_around": 6.571, "median_bond_angstrom": 2.115}, "Ti": {"anions_around": 5.393, "median_bond_angstrom": 1.933}}, "largest_force_left_ev_angstrom": 0.039, "structure_from_learned_potential": {"lattice_angstrom": [[11.063, 0.0, 0.0], [0.0, 11.063, 0.0], [0.0, 0.0, 11.063]], "sites_fractional": [["O", 0.0916, 0.6141, 0.3113], ["O", 0.9374, 0.116, 0.9276], ["O", 0.2816, 0.4399, 0.6832], ["O", 0.7075, 0.2027, 0.9655], ["O", 0.4742, 0.3849, 0.5415], ["O", 0.0542, 0.1453, 0.1487], ["O", 0.3586, 0.3749, 0.94], ["Ti", 0.875, 0.8372, 0.4751], ["Ti", 0.8849, 0.3309, 0.4333], ["O", 0.5093, 0.78, 0.9013], ["Ti", 0.765, 0.0587, 0.9294], ["O", 0.7578, 0.4229, 0.5672], ["O", 0.142, 0.7042, 0.1215], ["Ti", 0.8423, 0.6003, 0.0559], ["Ti", 0.3928, 0.4662, 0.3704], ["O", 0.9893, 0.2033, 0.3906], ["Ti", 0.2572, 0.469, 0.8515], ["O", 0.6097, 0.42, 0.9073], ["O", 0.8232, 0.9966, 0.0819], ["O", 0.0042, 0.863, 0.7584], ["Ti", 0.1043, 0.7943, 0.2632], ["Ti", 0.9978, 0.0254, 0.0633], ["Ti", 0.8816, 0.9723, 0.7004], ["O", 0.1733, 0.5887, 0.919], ["O", 0.3313, 0.5564, 0.2415], ["O", 0.3642, 0.8906, 0.4625], ["Ti", 0.7435, 0.5845, 0.5983], ["O", 0.8732, 0.2227, 0.5638], ["O", 0.6086, 0.5582, 0.7119], ["O", 0.1843, 0.0064, 0.6138], ["Hf", 0.4546, 0.1765, 0.1942], ["O", 0.9891, 0.8987, 0.1978], ["O", 0.1024, 0.9222, 0.9781], ["O", 0.035, 0.7963, 0.428], ["Ti", 0.0466, 0.1282, 0.541], ["O", 0.1411, 0.5865, 0.5729], ["Hf", 0.1626, 0.9753, 0.7981], ["O", 0.4199, 0.7351, 0.6418], ["O", 0.5051, 0.7845, 0.3322], ["Hf", 0.1325, 0.2495, 0.275], ["O", 0.8588, 0.7034, 0.1823], ["O", 0.1922, 0.131, 0.8927], ["O", 0.6338, 0.1873, 0.5456], ["Ti", 0.2601, 0.2478, 0.0003], ["Ti", 0.558, 0.2742, 0.9406], ["Ti", 0.4601, 0.651, 0.2028], ["Hf", 0.5383, 0.0489, 0.7273], ["O", 0.7531, 0.0879, 0.7431], ["O", 0.226, 0.7981, 0.8339], ["O", 0.2796, 0.1835, 0.1725], ["Ti", 0.6462, 0.4106, 0.2286], ["O", 0.7563, 0.3434, 0.33], ["Ti", 0.5151, 0.7995, 0.5134], ["Ti", 0.0243, 0.2389, 0.8156], ["O", 0.4802, 0.3073, 0.3289], ["O", 0.7992, 0.8978, 0.8485], ["O", 0.4199, 0.1774, 0.0016], ["O", 0.7789, 0.8832, 0.3495], ["O", 0.7365, 0.4952, 0.1248], ["O", 0.6226, 0.6774, 0.5193], ["O", 0.8527, 0.6183, 0.716], ["O", 0.188, 0.373, 0.1263], ["Ti", 0.3849, 0.7891, 0.7933], ["Hf", 0.5759, 0.5933, 0.8987], ["O", 0.8866, 0.3133, 0.7899], ["O", 0.4225, 0.0864, 0.3634], ["O", 0.9956, 0.4461, 0.4913], ["O", 0.3785, 0.9581, 0.7761], ["O", 0.9587, 0.7129, 0.949], ["O", 0.8609, 0.6589, 0.4805], ["Hf", 0.7418, 0.2733, 0.6804], ["Ti", 0.5388, 0.8904, 0.0374], ["O", 0.2369, 0.3765, 0.4134], ["O", 0.7458, 0.6574, 0.9222], ["O", 0.0127, 0.3921, 0.2698], ["O", 0.1018, 0.2745, 0.634], ["O", 0.5745, 0.9251, 0.5992], ["O", 0.6651, 0.8266, 0.1055], ["Ti", 0.4946, 0.2291, 0.4875], ["O", 0.1844, 0.1272, 0.4231], ["O", 0.937, 0.9929, 0.532], ["Ti", 0.8115, 0.8593, 0.1917], ["O", 0.511, 0.5909, 0.0667], ["Ti", 0.0276, 0.6186, 0.4635], ["O", 0.2373, 0.8838, 0.2703], ["O", 0.4127, 0.8063, 0.13], ["O", 0.3806, 0.5868, 0.4735], ["O", 0.0147, 0.0906, 0.7214], ["O", 0.9748, 0.5059, 0.0592], ["Ti", 0.4051, 0.9081, 0.2836], ["Ti", 0.0905, 0.4984, 0.1717], ["Ti", 0.16, 0.4155, 0.5587], ["Ti", 0.3041, 0.0375, 0.503], ["O", 0.8101, 0.836, 0.6286], ["Hf", 0.4395, 0.5406, 0.6385], ["O", 0.3966, 0.5905, 0.8183], ["O", 0.1365, 0.3469, 0.8829], ["O", 0.4061, 0.1304, 0.6006], ["O", 0.5897, 0.0033, 0.9112], ["O", 0.5674, 0.2275, 0.7723], ["Ti", 0.1205, 0.7387, 0.9652], ["O", 0.5729, 0.3014, 0.1235], ["Ti", 0.867, 0.7498, 0.8145], ["O", 0.5496, 0.5307, 0.3012], ["O", 0.5055, 0.0041, 0.1669]]}, "structure_after_r2scan": {"lattice_angstrom": [[11.132, -0.302, -0.079], [-0.302, 11.065, 0.103], [-0.079, 0.103, 11.091]], "sites_fractional": [["O", 0.0785, 0.6099, 0.3119], ["O", 0.9469, 0.1117, 0.9212], ["O", 0.2781, 0.4474, 0.6806], ["O", 0.7316, 0.2074, 0.9636], ["O", 0.4741, 0.3911, 0.5474], ["O", 0.06, 0.1401, 0.1442], ["O", 0.3476, 0.3933, 0.9479], ["Ti", 0.8771, 0.8372, 0.474], ["Ti", 0.9001, 0.3187, 0.4121], ["O", 0.5088, 0.7822, 0.9041], ["Ti", 0.7673, 0.0585, 0.9264], ["O", 0.7396, 0.434, 0.5891], ["O", 0.1396, 0.6954, 0.1209], ["Ti", 0.8379, 0.5971, 0.0615], ["Ti", 0.3901, 0.4683, 0.3718], ["O", 0.9974, 0.1871, 0.386], ["Ti", 0.2519, 0.4779, 0.848], ["O", 0.6011, 0.4209, 0.9229], ["O", 0.8283, 0.9924, 0.0768], ["O", 0.0014, 0.8623, 0.7613], ["Ti", 0.0976, 0.7873, 0.2592], ["Ti", 0.0023, 0.0197, 0.0585], ["Ti", 0.8791, 0.9686, 0.6998], ["O", 0.1641, 0.5922, 0.9089], ["O", 0.3298, 0.5581, 0.2441], ["O", 0.3585, 0.8817, 0.4605], ["Ti", 0.7356, 0.5923, 0.6075], ["O", 0.8703, 0.2295, 0.5512], ["O", 0.6049, 0.5698, 0.7265], ["O", 0.187, 0.0057, 0.6112], ["Hf", 0.4543, 0.1746, 0.192], ["O", 0.9905, 0.8937, 0.1912], ["O", 0.1062, 0.9212, 0.9766], ["O", 0.0316, 0.7947, 0.4229], ["Ti", 0.0602, 0.1233, 0.5384], ["O", 0.1344, 0.591, 0.5714], ["Hf", 0.1628, 0.9778, 0.7971], ["O", 0.4137, 0.7393, 0.6424], ["O", 0.5053, 0.7893, 0.3339], ["Hf", 0.1364, 0.2471, 0.271], ["O", 0.8547, 0.7016, 0.1849], ["O", 0.2017, 0.1329, 0.8863], ["O", 0.6299, 0.1859, 0.554], ["Ti", 0.2626, 0.2559, 0.997], ["Ti", 0.5792, 0.2659, 0.9457], ["Ti", 0.4626, 0.6528, 0.2061], ["Hf", 0.5497, 0.0565, 0.7148], ["O", 0.7566, 0.0845, 0.7394], ["O", 0.229, 0.8065, 0.8365], ["O", 0.2829, 0.1974, 0.1671], ["Ti", 0.6419, 0.4066, 0.2418], ["O", 0.7526, 0.346, 0.3435], ["Ti", 0.5107, 0.8017, 0.5113], ["Ti", 0.0286, 0.233, 0.8125], ["O", 0.4775, 0.3052, 0.3316], ["O", 0.7989, 0.8966, 0.8467], ["O", 0.4262, 0.1923, 0.9991], ["O", 0.7835, 0.8823, 0.3473], ["O", 0.7298, 0.4953, 0.1365], ["O", 0.6017, 0.669, 0.5282], ["O", 0.8506, 0.6214, 0.7252], ["O", 0.1803, 0.3786, 0.1264], ["Ti", 0.3856, 0.7947, 0.793], ["Hf", 0.5693, 0.5942, 0.9061], ["O", 0.9001, 0.3124, 0.7821], ["O", 0.4168, 0.0722, 0.3514], ["O", 0.9923, 0.4425, 0.4883], ["O", 0.3937, 0.9607, 0.7707], ["O", 0.9583, 0.7129, 0.9558], ["O", 0.8544, 0.6585, 0.4864], ["Hf", 0.7544, 0.2756, 0.6751], ["Ti", 0.5379, 0.8901, 0.0391], ["O", 0.2326, 0.3765, 0.4105], ["O", 0.7421, 0.6586, 0.9326], ["O", 0.0095, 0.3785, 0.2708], ["O", 0.1067, 0.2728, 0.6231], ["O", 0.577, 0.9289, 0.5902], ["O", 0.6585, 0.8259, 0.1146], ["Ti", 0.4965, 0.2421, 0.4938], ["O", 0.194, 0.1255, 0.4187], ["O", 0.9414, 0.9903, 0.5318], ["Ti", 0.8112, 0.8564, 0.1903], ["O", 0.5067, 0.5905, 0.073], ["Ti", 0.018, 0.6171, 0.4652], ["O", 0.2334, 0.8785, 0.2653], ["O", 0.4099, 0.8022, 0.1297], ["O", 0.3713, 0.5843, 0.4745], ["O", 0.0198, 0.0873, 0.7159], ["O", 0.9668, 0.5025, 0.0643], ["Ti", 0.4007, 0.9047, 0.2802], ["Ti", 0.0861, 0.4973, 0.1717], ["Ti", 0.1598, 0.4217, 0.5528], ["Ti", 0.3064, 0.0301, 0.4958], ["O", 0.8044, 0.8342, 0.625], ["Hf", 0.4424, 0.5509, 0.6397], ["O", 0.3943, 0.5941, 0.8192], ["O", 0.1374, 0.3443, 0.8823], ["O", 0.4091, 0.1284, 0.5926], ["O", 0.5976, 0.0088, 0.9145], ["O", 0.5824, 0.2297, 0.7755], ["Ti", 0.1212, 0.7383, 0.9649], ["O", 0.593, 0.2859, 0.1349], ["Ti", 0.8661, 0.7495, 0.8225], ["O", 0.5463, 0.5301, 0.3062], ["O", 0.4982, 0.0049, 0.1577]]}, "run_times": ["r²SCAN and HSE06 on the channel in our DFT code, 2 runs (3 to 12 atoms): 8 to 30 s each on 16 vCPUs (AMD EPYC, Intel Xeon).", "melt and quench of the film with PET-MAD, 16 runs (132 atoms): 1,575 to 3,360 s each on 4 vCPUs (AMD EPYC).", "relaxation of the sheet on the film with PET-MAD and D3, 16 runs (168 atoms): 433 to 799 s each on 4 vCPUs (AMD EPYC).", "r²SCAN+rVV10 relaxation of the stack in our DFT code, 16 runs (168 atoms): 80 to 182 s each on 16 vCPUs (AMD EPYC, Intel Xeon).", "melt, quench and vibrations of the glass with PET-MAD, on its energy's gradient, 6 runs (105 atoms): 3,963 to 4,126 s each on 4 vCPUs (AMD EPYC).", "r²SCAN relaxation of the glass in our DFT code, 6 runs (105 atoms): 159 to 551 s each on 16 vCPUs (AMD EPYC, Intel Xeon).", "levels of the glass in our DFT code, once with HSE06 and twice with dielectric-dependent PBE0, 6 runs (105 atoms): 315 to 553 s each on 16 vCPUs (AMD EPYC, Intel Xeon)."]}